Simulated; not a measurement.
{"formula": "Ce(TeO3)2", "space_group": "P2_1/c", "property": "effective masses", "method": {"name": "r²SCAN without spin–orbit coupling or phonons, as the bare bands' conductivity masses, averaged over each edge's carriers at 300 K", "program": "The DFT code and BoltzTraP2 26.3.1"}, "notes": ["A carrier's mass is the harmonic mean over directions.", "The distance to the next band is the least at one k-point, among the states within 0.1 eV of the edge.", "A density-of-states mass gives the effective density of states at 300 K, and can lie under the conductivity mass where a band isn't parabolic.", "Spin–orbit coupling on its heavy atoms can change the masses markedly.", "Values are capped at 50 mₑ. A heavier mass is only rough, and the interpolation's noise can make it far too light.", "Coordinates of k are in the reciprocal axes of the conventional cell.", "The remaining notes are on the crystal's structure and ground state.", "The gap in r²SCAN is typically 20 to 30% too narrow, by our tests.", "With spin–orbit coupling a gap in r²SCAN is usually too narrow, so it needn't be nearer the real one than the gap without."], "caution": "Some of these results are doubtful; see the notes after them.", "values": {"electron_mass_mₑ": "over 50", "electron_masses_by_direction_mₑ": {"at 9° from a": "over 50", "along b": "over 50", "at 9° from the normal to the ab plane": "over 50"}, "electron_density_of_states_mass_mₑ": 39, "effective_density_of_conduction_states_at_300_K_per_cm3": 6.2e+21, "conduction_bottom_at": "Γ", "distance_to_the_next_conduction_band_eV": 0.0, "hole_mass_mₑ": 5.3, "hole_masses_by_direction_mₑ": {"along b": 4.3, "at 13° from the normal to the bc plane": 5.3, "at 13° from c": 7.0}, "hole_density_of_states_mass_mₑ": 5.1, "effective_density_of_valence_states_at_300_K_per_cm3": 2.9e+20, "valence_top_at": "Γ", "distance_to_the_next_valence_band_eV": 0.0}, "structure": {"cell": {"a": 7.077, "b": 11.184, "c": 8.532, "beta": 124.44}, "sites": [["Ce", "4e", 0.2443, 0.0915, 0.003], ["Te", "4e", 0.2264, 0.0783, 0.4585], ["Te", "4e", 0.3057, 0.7236, 0.5679], ["O", "4e", 0.0305, 0.0204, 0.707], ["O", "4e", 0.0632, 0.2227, 0.3841], ["O", "4e", 0.1133, 0.597, 0.5443], ["O", "4e", 0.3544, 0.0981, 0.3161], ["O", "4e", 0.4714, 0.7517, 0.3311], ["O", "4e", 0.5002, 0.5991, 0.5873]], "relaxed_in": "r²SCAN", "starting_structure": "a measured one from the Crystallography Open Database"}, "ground_state": {"method": "r²SCAN", "program": "dft", "energy_above_hull_meV_per_atom": 0, "magnetic_order": "none"}, "notes_on_the_results": {"notes": ["Electrons, whose edge lies at Γ: 160 mₑ at 9° from a, 300 along b and 680 at 9° from the normal to the ab plane, with a harmonic mean of 270. Their density-of-states mass, with all bands and valleys, is 39.4 mₑ. At the edge's own wavevector, the next band lies 0.02 eV higher. Among the states within 0.1 eV of the edge, that vertical distance falls to zero.", "With spin–orbit coupling the conduction bottom is at the zone-boundary point k = (0, 0.5, 0.5), so the electrons' masses may differ from these.", "The conduction band may be cerium's 4f, which r²SCAN misplaces.", "A check of the slopes at some points suggests that the interpolation makes the electrons about 10% too heavy.", "The remaining notes are on the crystal's structure and ground state.", "The ground state's band edges weren't searched for again with spin–orbit coupling, so its gap with that may be too wide."], "on_the_method": {"known_error": "We have no test on bands as narrow as its electrons' and holes', whose masses depend strongly on the functional, and whose real carriers often hop as small polarons."}}, "run_times": {"this_property": ["r²SCAN single point with band energies, 5 runs (36 atoms, 20 k-points): from 19 s (bands at 36 k-points) to 1.7 min (bands at 320 k-points) on 16 vCPUs (AMD EPYC), summing to 5.0 min.", "r²SCAN single point with band energies (36 atoms, 20 k-points, bands at 1 k-point): 36 s on 4 vCPUs (AMD EPYC).", "BoltzTraP2, band interpolation and Boltzmann transport (36 atoms, 33 bands, 455 irreducible k-points): 6 s on 4 vCPUs (AMD EPYC).", "Together these used 83 vCPU-minutes."]}}